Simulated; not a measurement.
{"formula": "MnCo10B3", "space_group": "Fm-3m", "property": "magnetocrystalline anisotropy and orbital moments", "method": {"name": "r²SCAN with spin–orbit coupling, by second variation with a local stand-in for r²SCAN's exchange–correlation kernel in the spins' response", "program": "dft", "known_error": "We haven't tested its orbital moments against measurements."}, "notes": ["Orbital moments are means over a site's atoms, within atomic spheres, in second variation, and positive where parallel to the atom's spin.", "The finest k-mesh has 125 points, with 155 empty bands and a smearing of 0.1 eV.", "An element's sites are numbered as they come in the structure.", "The remaining notes are on the crystal's structure and ground state.", "r²SCAN puts the magnetic metals Cr, Fe and Co too low in energy beside many of their compounds, so one that has been made can seem unstable, most of all where that element is among its competing phases.", "r²SCAN can give a metal moments that are too large, or that the real one lacks, and can choose the wrong order."], "values": {"anisotropy_constant_MJ_per_m3": null, "spin_magnetisation_T": 1.46, "orbital_moments_μB": {"spins along a": {"Mn": 0.013, "Co1": 0.039, "Co2": 0.073}}}, "structure": {"cell": {"a": 10.372}, "sites": [["Mn", "8c", 0.25, 0.25, 0.25], ["Co", "32f", 0.3817, 0.3817, 0.3817], ["Co", "48h", 0, 0.1682, 0.1682], ["B", "24e", 0.28, 0, 0]], "relaxed_in": "r²SCAN", "starting_structure": "a calculated one from the Alexandria database"}, "ground_state": {"method": "r²SCAN", "program": "dft", "energy_above_hull_meV_per_atom": 78, "magnetic_order": "ferromagnetic"}, "notes_on_the_results": {"notes": ["Spin–orbit coupling is added to the collinear state by second variation. In r²SCAN the spin moments within atomic spheres are Mn 3.41, Co1 1.07, Co2 1.80, B −0.12 μB.", "The crystal and its order are cubic, so to second order in the coupling no direction is favoured. The fourth-order constant that is left isn't calculated. In a metal it is usually some hundredths of a MJ/m³, but can be much more where an atom has a large orbital moment."]}, "run_times": {"this_property": ["r²SCAN single point with force-theorem magnetic anisotropy (28 atoms, 5×5×5 k-mesh, spin-polarised): 40 s on 16 vCPUs (AMD EPYC)."]}}